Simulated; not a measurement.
{"formula": "Ta2MoMn", "space_group": "Fm-3m", "property": "magnetic moments under pressure", "method": {"name": "r²SCAN, from cells of slightly less and more volume with the shape and atoms relaxed, at 0 K", "program": "dft", "known_error": "In our tests of r²SCAN on three strongly magnetic metals, the net moment's fall with pressure was within 12% of the measured one in two of them, but three times too small in YFe₂, and in 29 crystals whose d ln m/d ln V was 1 or more, another meta-GGA found no magnetic order in half, and typically differed by a factor of two in the rest."}, "notes": ["The values leave out spin–orbit coupling.", "The remaining notes are on the crystal's structure and ground state.", "r²SCAN can give a metal moments that are too large, or that the real one lacks, and can choose the wrong order."], "structure": {"cell": {"a": 6.284}, "sites": [["Ta", "8c", 0.25, 0.25, 0.25], ["Mo", "4a", 0, 0, 0], ["Mn", "4b", 0.5, 0.5, 0.5]], "relaxed_in": "r²SCAN", "starting_structure": "a calculated one from the Alexandria database"}, "values": {"log_moment_slope_with_log_volume": 5.25, "hydrostatic_bulk_modulus_GPa": 224}, "ground_state": {"method": "r²SCAN", "program": "dft", "energy_above_hull_meV_per_atom": 60, "magnetic_order": "ferromagnetic"}, "notes_on_the_results": {"notes": ["With 2% less and more volume (steps of 0.02 in ln V), and the shape and atoms relaxed, in the same magnetic order, the pressure changes by +4.70 and −4.24 GPa, which is a bulk modulus of 224 GPa.", "The integral of the spin density's size, which is 0.51 μB per atom, changes by −9.52% when squeezed and by +11.49% when stretched, so d ln m/d ln V is 5.25. The net moment changes by −0.021 and +0.027 μB per formula unit."]}, "run_times": {"this_property": ["r²SCAN relaxation in a fixed cell, 3 runs (4 atoms, 15×15×15 k-mesh, spin-polarised, 1 step): 5 to 6 s each on 16 vCPUs, summing to 16 s."]}}